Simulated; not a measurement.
{"formula": "Sc3Ni8Sb", "space_group": "R3m", "property": "electric field gradients and quadrupole couplings", "method": {"name": "r²SCAN", "program": "our DFT code", "known_error": "In our tests on 74 crystals, none a known magnet or with a U, 83 quadrupole couplings lay typically 10% from the measured ones, but small ones can be far off, and in four salts with nearly degenerate d orbitals Fe's Mössbauer splittings were mostly 1.6 to 3 times too large."}, "notes": ["The gradients are for atoms at rest. Vzz is the tensor's principal value of largest size. A coupling is the size of eQVzz/h, for the isotope's tabulated quadrupole moment Q (Stone, IAEA, INDC(NDS)-0833, 2021). A site's number counts its element's sites in the structure's order.", "Spin–orbit coupling is left out, which can move the gradients at and beside Sb. In our tests it moved some heavy elements' by next to nothing, and Bi's in Bi₂Se₃ by over half.", "The gradient at Ni1, Ni2, Ni3 and Ni4 is less sure than the known error says. In our repeats of gradients over 0.3 × 10²¹ V/m² that passed our other checks, our DFT code's and VASP's sizes differed by over a quarter at 17 of 48 sites of Ni and 12 of 44 of Ir, against 4% of all others.", "The gradients are those of the magnetic state, whose order, uneven filling of the orbitals or slight distortion can give a site a gradient or an asymmetry that the structure's symmetry forbids. Where it makes a site's atoms differ, the largest is given. An NQR line leaves out the hyperfine field of that order, which would split it."], "caution": "The crystal's structure or ground state is in some doubt; see the notes after the results.", "structure": {"cell": {"a": 4.844, "c": 23.766}, "sites": [["Sc", "3a", 0, 0, 0], ["Sc", "3a", 0, 0, 0.1261], ["Sc", "3a", 0, 0, 0.5036], ["Ni", "3a", 0, 0, 0.3134], ["Ni", "3a", 0, 0, 0.813], ["Ni", "9b", 0.1661, 0.8339, 0.3982], ["Ni", "9b", 0.1671, 0.8329, 0.8952], ["Sb", "3a", 0, 0, 0.6283]], "relaxed_in": "r²SCAN", "starting_structure": "a calculated one from the Alexandria database"}, "values": {"sites": {"Sc1": {"Vzz_1e21_V_per_m2": 0.2, "asymmetry": 0.0, "isotope": "45Sc", "quadrupole_coupling_size_MHz": 1.06, "highest_NQR_line_MHz": 0.227}, "Sc2": {"Vzz_1e21_V_per_m2": -0.77, "asymmetry": 0.0, "isotope": "45Sc", "quadrupole_coupling_size_MHz": 4.07, "highest_NQR_line_MHz": 0.872}, "Sc3": {"Vzz_1e21_V_per_m2": 0.05, "asymmetry": 0.0, "isotope": "45Sc", "quadrupole_coupling_size_MHz": 0.27, "highest_NQR_line_MHz": 0.058}, "Ni1": {"Vzz_1e21_V_per_m2": -4.97, "asymmetry": 0.0, "isotope": "61Ni", "quadrupole_coupling_size_MHz": 19.5, "highest_NQR_line_MHz": 9.74}, "Ni2": {"Vzz_1e21_V_per_m2": -3.82, "asymmetry": 0.0, "isotope": "61Ni", "quadrupole_coupling_size_MHz": 15.0, "highest_NQR_line_MHz": 7.49}, "Ni3": {"Vzz_1e21_V_per_m2": -4.44, "asymmetry": 0.2, "isotope": "61Ni", "quadrupole_coupling_size_MHz": 17.4, "highest_NQR_line_MHz": 8.76}, "Ni4": {"Vzz_1e21_V_per_m2": -4.8, "asymmetry": 0.04, "isotope": "61Ni", "quadrupole_coupling_size_MHz": 18.8, "highest_NQR_line_MHz": 9.41}, "Sb": {"Vzz_1e21_V_per_m2": -1.11, "asymmetry": 0.0, "Vzz_axis": "along c (towards a neighbouring Sc)", "isotope": "121Sb", "quadrupole_coupling_size_MHz": 14.5, "highest_NQR_line_MHz": 4.35}}}, "ground_state": {"method": "r²SCAN", "program": "our DFT code", "energy_above_hull_meV_per_atom": 94, "magnetic_order": "antiferromagnetic", "kind_of_order_is_decided_in_this_method": false}, "notes_on_the_results": {"notes": ["By Löwdin's projections, Sb's p orbital along the axis of Vzz holds 1.26 electrons, and the two across it 1.25 each on average. These counts move charge from anions to cations, so they compare only between sites with like neighbours, and to about 0.03 electron. In our tests an imbalance of under 0.2 electron followed the gradient poorly.", "At Sc1, Sc2, Sc3, Ni1, Ni2, Ni3 and Ni4, a coarser mesh of k-points may change the gradient by up to a quarter, or by 0.04 × 10²¹ V/m² where it is small.", "The remaining notes are on the crystal's structure and ground state.", "The magnetic order is undecided, since the lowest states are too close to rank with confidence. Only some starts reach its moments, and DFT often gives such a metal moments that the real one lacks, so this one's may not be real."]}, "run_times": {"this_property": ["Our DFT code, r²SCAN single point with electric field gradients, 2 runs (24 atoms, spin-polarised): 3.7 min (338 k-points) and 8.1 min (675 k-points) on 16 vCPUs (Intel Xeon).", "Our DFT code, r²SCAN single point (24 atoms, 392 k-points, spin-polarised): 4.2 min on 16 vCPUs (Intel Xeon).", "Together these used 4.3 vCPU-hours."]}}